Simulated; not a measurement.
{"formula": "CsGdO2", "space_group": "R-3m", "property": "magnetic ground state among collinear orders", "method": {"name": "r²SCAN", "program": "dft", "known_error": "On compounds whose moments are Gd's in our tests, it told rightly whether a magnet has a net moment or is an antiferromagnet in 74 of 88, and gave a net moment to 14 of the 68 antiferromagnets. Its competing phases and elements may have used any of our builds. Put on one zero, their energies agreed within 0.13 meV per atom in nine of ten, but about one magnetic run in fifty ended in another state."}, "notes": ["The moments are spins alone, and a site's is that within a sphere whose radius is about 0.4 of its atom's shortest bond.", "The gap in r²SCAN is typically 20 to 30% too narrow, by our tests.", "The nearest spins form triangles, whose three spins can't all be opposed. So a non-collinear order, which this search leaves out, may be lower."], "caution": "Some of these results are doubtful; see the notes after them.", "values": {"magnetic_order": "antiferromagnetic", "kind_of_order_is_decided_in_this_method": true, "net_moment_μB_per_formula_unit": 0.0, "site_moments_μB": {"Gd": [6.87, -6.87]}, "list_of_orders": [{"order": "the ground state's order (spins opposed in 2/3 of the Gd–Gd pairs at 3.59 Å, 2/3 at 6.21 Å and 1/6 at 7.17 Å)", "energy_meV_per_magnetic_atom": -4.0}, {"order": "spins opposed in 2/3 of the Gd–Gd pairs at 3.59 Å, 2/3 at 6.21 Å and 1/3 at 7.17 Å", "energy_meV_per_magnetic_atom": -4.0}, {"order": "spins opposed in 2/3 of the Gd–Gd pairs at 3.59 Å, 1/3 at 6.21 Å and half at 7.17 Å", "energy_meV_per_magnetic_atom": -4.0}, {"order": "spins opposed in 1/3 of the Gd–Gd pairs at 3.59 Å, 2/3 at 6.21 Å and 5/12 at 7.17 Å", "energy_meV_per_magnetic_atom": -2.0}, {"order": "parallel spins", "energy_meV_per_magnetic_atom": 0}]}, "structure": {"cell": {"a": 3.588, "c": 20.594}, "sites": [["Cs", "3a", 0, 0, 0], ["Gd", "3b", 0, 0, 0.5], ["O", "6c", 0, 0, 0.2221]], "relaxed_in": "r²SCAN", "starting_structure": "a calculated one from the Alexandria database"}, "ground_state": {"method": "r²SCAN", "program": "dft", "energy_above_hull_meV_per_atom": 0}, "notes_on_the_results": {"notes": ["By their coarse meshes of k-points, the list's energies can be several meV off.", "Spins are opposed in 2/3 of the Gd–Gd pairs at 3.59 Å. The spins form alternating (101) layers, 3.1 Å apart.", "This is the lowest state found from six collinear starts. The list's distances and energies, per Gd, are from rougher runs with fewer k-points, on the structure relaxed from parallel spins. With the full k-points, and relaxed only where that promised a gain, this state lies 4.0 meV per Gd below parallel spins. Relaxing this order promised next to no gain, so its structure is the one to which the parallel start relaxed. The list leaves out further states, from 0.0 up."]}}